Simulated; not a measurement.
{"formula": "Cs3Ba2PuO6", "space_group": "C2/m", "property": "relaxed structure and formation energy", "method": {"name": "r²SCAN+U (U = 1 eV on Pu)", "program": "dft", "known_error": "On 18 oxides and halides of Np and Pu in our tests, each left out of the fit of its elements' energies, it missed measured formation enthalpies by 0.04 eV per atom on average, but, partly against estimated enthalpies, it put some halides 0.05 to 0.27 too low."}, "notes": ["A learned potential took the relaxation's first steps, and DFT finished it. No distortion of lower symmetry was looked for, except any that an order of spins or orbitals brings, so the crystal may be unstable against one.", "The values with spin–orbit coupling rest on a further run, with no atom moved and the spins started along c. All the others leave it out.", "The hull is built from a list of measured and predicted phases of these elements, in the same method. Most of those were relaxed by a learned potential and then loosely by DFT, which in a few left the potential's cell as it was.", "The energies of the metals with a U, and of O₂, F₂ and Cl₂, each have a shift that is fitted to measured formation enthalpies.", "The density takes Pu's mass number as 244.", "A label such as Cs1 counts that element's sites, in the structure's order.", "The formation energy is relative to bcc Cs, bcc Ba, Pu's fitted energy and O₂'s fitted energy.", "Our list of phases has no other structure of this formula, so none was compared.", "The moments on plutonium are the spins alone, without the orbital moment, which opposes the spin and is usually as large or larger. The real moments on plutonium, and their order, may be quite different, or they may vanish.", "Plutonium has no stable isotope, so this crystal is radioactive.", "The formation energy isn't corrected for spin–orbit coupling.", "In our tests on NpO₂ and PuO₂, the gap in r²SCAN+U was 0.9 to 1.4 eV too narrow (against the measured gaps in McCleskey et al., J. Appl. Phys. 113, 013515, 2013).", "r²SCAN+U can choose the wrong magnetic order, or give one to a crystal that really has none."], "caution": "Some of these results are doubtful; see the notes after them.", "structure": {"cell": {"a": 6.658, "b": 11.52, "c": 7.146, "beta": 107.78}, "sites": [["Cs", "2a", 0, 0, 0], ["Cs", "4g", 0, 0.3334, 0], ["Ba", "4h", 0, 0.1665, 0.5], ["Pu", "2d", 0, 0.5, 0.5], ["O", "4i", 0.2852, 0, 0.6802], ["O", "8j", 0.1952, 0.3635, 0.6742]], "relaxed_in": "r²SCAN+U (U = 1 eV on Pu)", "before_relaxation": {"source": "a calculated one from the Alexandria database", "space_group": "C2/m", "cell": {"a": 6.718, "b": 11.632, "c": 7.221, "beta": 107.69}, "sites": [["Cs", "2a", 0, 0, 0], ["Cs", "4g", 0, 0.3357, 0], ["Ba", "4h", 0, 0.1663, 0.5], ["Pu", "2d", 0, 0.5, 0.5], ["O", "4i", 0.2851, 0, 0.6806], ["O", "8j", 0.1935, 0.365, 0.6737]]}}, "values": {"formation_energy_eV_per_atom": -2.505, "energy_above_hull_meV_per_atom": 0, "band_gap_eV": 1.83, "gap_is_direct": false, "least_direct_gap_eV": 1.84, "density_g_per_cm3": 6.45, "volume_Å3_per_atom": 21.75, "magnetic_order": "ferromagnetic", "kind_of_order_is_decided_in_this_method": false, "net_moment_μB_per_formula_unit": 3.0, "band_gap_with_spin_orbit_eV": 1.85, "dimensions_of_bonding": 3, "is_polar": false, "nearest_neighbours_Å": {"Pu–O": 2.17, "Ba–O": 2.71, "Cs–O": 2.99}, "neighbours": {"Cs1": "6 O (4 at 3.02 and 2 at 3.39 Å)", "Cs2": "6 O (2 at 2.99, 2 at 3.01 and 2 at 3.44 Å)", "Ba": "6 O (2 at 2.71, 2 at 2.72 and 2 at 2.73 Å)", "Pu": "6 O (4 at 2.17 and 2 at 2.20 Å) [PuO₆ octahedron]", "O1": "1 Pu at 2.20 Å, 2 Ba at 2.73 Å and 3 Cs (2 at 2.99 and 1 at 3.39 Å)", "O2": "1 Pu at 2.17 Å, 2 Ba at 2.71 and 2.72 Å and 3 Cs (1 at 3.01, 1 at 3.02 and 1 at 3.44 Å)"}, "shortest_distances_of_other_pairs_Å": {"Ba–Ba": 3.84, "Cs–Cs": 3.84, "Ba–Pu": 3.84}, "lowest_mixture_of_other_formulas": [{"formula": "Cs6PuO6", "space_group": "R-3", "share_of_atoms": 0.542, "formation_energy_eV_per_atom": -1.933, "structure_is_by_analogy": true}, {"formula": "Ba3Pu2O7", "space_group": "Cmcm", "share_of_atoms": 0.25, "formation_energy_eV_per_atom": -3.294, "structure_is_by_analogy": true}, {"formula": "BaO", "space_group": "Fm-3m", "share_of_atoms": 0.208, "formation_energy_eV_per_atom": -2.833, "structure_is_from": "the Materials Project"}], "energy_above_that_mixture_meV_per_atom": -44}, "notes_on_the_results": {"notes": ["Another state ties with parallel spins, which are shown by convention.", "The lowest orders that were compared lie within 1 meV per magnetic atom of each other, so in this method the crystal would order only below about 10 K, if at all, unless other pairs of spins couple more strongly.", "Through its 6 O, Ba shares edges with 3 Ba and 3 Pu. Through its 6 O, Pu shares edges with 6 Ba. That count leaves out Cs.", "The relaxed crystal is itself among the listed phases, one from Alexandria.", "The magnetic order is undecided, since the lowest states are too close to rank with confidence.", "The gap depends on the order: in r²SCAN+U and on the same k-points, another state, with opposed spins and no net moment, has a gap that is 0.07 eV wider.", "Occupations of the f shells' natural orbitals, out of 1 for each spin, with U = 1 eV on Pu: Pu, majority 0.99 × 3, 0.32, 0.31, 0.30, 0.00 and minority 0.21, 0.19 × 2, 0.07 × 3, 0.00. These 5f orbitals are found without spin–orbit coupling, which would mix them, so the real states are combinations of them.", "The electrons with a U may settle in several states, and this is the lowest that a search found in this cell.", "The band gap is indirect, from the zone-boundary point k = (0.5, 0.5, −0.5) to the zone-boundary point k = (0, 1, 0.5). Both edges of the gap belong to the majority spin. The least direct gap within one spin lies at the zone-boundary point k = (0.5, 0.5, −0.5). Here k is in the reciprocal axes of the conventional cell."]}, "run_times": {"relaxation_and_ground_state": ["The learned potential PET-OMat, first guess at the structure, which DFT may not use (12 atoms): 13 s on 4 vCPUs (AMD EPYC).", "r²SCAN+U single point, 12 runs: from 6 s (12 atoms, 3×3×3 k-mesh, light settings) to 80 s (12 atoms, 32 k-points, spin-polarised) on 4 vCPUs, summing to 6.5 min.", "r²SCAN+U single point, 5 runs (spin-polarised): from 16 s (24 atoms, 18 k-points, light settings) to 43 s (24 atoms, 80 k-points) on 16 vCPUs, summing to 2.3 min.", "r²SCAN+U search for the lowest filling of the orbitals, 2 runs (12 atoms, 12 k-points, spin-polarised, light settings): 18 s to 3.5 min each on 4 vCPUs (Intel Xeon).", "r²SCAN+U relaxation (12 atoms, 32 k-points, spin-polarised, 7 steps): 42 s on 16 vCPUs (AMD EPYC).", "r²SCAN+U single point with band energies, 2 runs (12 atoms, 160 k-points, spin-polarised): 25 s (bands at 86 k-points) and 26 s (bands at 35 k-points) on 16 vCPUs (AMD EPYC).", "r²SCAN+U single point with band energies (12 atoms, 3×3×3 k-mesh, bands at 16 k-points, spin-polarised): 52 s on 4 vCPUs (Intel Xeon).", "r²SCAN+U+SOC single point with band energies (12 atoms, 3×3×3 k-mesh, bands at 16 k-points): 70 s on 16 vCPUs (Intel Xeon).", "Together these used 2.1 vCPU-hours."]}}